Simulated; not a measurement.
{"formula": "Sc2FeAg", "space_group": "P4/mmm", "property": "magnetic ground state among collinear orders", "method": {"name": "r²SCAN", "program": "dft", "known_error": "On metals of V to Ni other than oxides and halides in our tests, it told rightly whether a magnet has a net moment or is an antiferromagnet in 82 of 96, made strong magnets' net moments 14% too large on average, and gave moments to 13 of 22 that have no magnetic order. Its competing phases and elements may have used any of our builds. Put on one zero, their energies agreed within 0.13 meV per atom in nine of ten, but about one magnetic run in fifty ended in another state."}, "notes": ["The moments are spins alone, and a site's is that within a sphere whose radius is about 0.4 of its atom's shortest bond.", "Moments that are too large can reverse the polarisation's sign, as they do in iron.", "r²SCAN puts the magnetic metals Cr, Fe and Co too low in energy beside many of their compounds, so one that has been made can seem unstable, most of all where that element is among its competing phases.", "In our tests r²SCAN made most magnetic metals' net moments too large, a few by over half. A weak moment can be several times too large, and even a large one may not be real."], "caution": "Some of these results are doubtful; see the notes after them.", "structure": {"cell": {"a": 3.235, "c": 6.927}, "sites": [["Sc", "2g", 0, 0, 0.2232], ["Fe", "1c", 0.5, 0.5, 0], ["Ag", "1d", 0.5, 0.5, 0.5]], "relaxed_in": "r²SCAN", "starting_structure": "a calculated one from the Alexandria database"}, "values": {"magnetic_order": "ferromagnetic", "kind_of_order_is_decided_in_this_method": true, "net_moment_μB_per_formula_unit": 0.98, "magnetisation_T": 0.16, "site_moments_μB": {"Sc": -0.33, "Fe": 2.23}, "spin_polarisation_at_fermi_level_percent": -25, "list_of_orders": [{"order": "parallel spins", "energy_meV_per_magnetic_atom": 0}, {"order": "spins opposed in none of the Fe–Fe pairs at 3.23 Å and all at 6.93 Å", "energy_meV_per_magnetic_atom": 27}, {"order": "spins opposed in half of the Fe–Fe pairs at 3.23 Å and none at 6.93 Å (1.5 μB on Fe)", "energy_meV_per_magnetic_atom": 101}, {"order": "spins opposed in all of the Fe–Fe pairs at 3.23 Å and none at 6.93 Å (1.3 μB on Fe)", "energy_meV_per_magnetic_atom": 102}]}, "ground_state": {"method": "r²SCAN", "program": "dft", "energy_above_hull_meV_per_atom": 76}, "notes_on_the_results": {"notes": ["By their coarse meshes of k-points, the list's energies can be several meV off.", "The polarisation is averaged over about 0.1 eV, and is negative since it favours the minority spin.", "The opposed moments on Sc are too small to count in the order's name, and over 0.5 μB they would make it ferrimagnetic.", "This is the lowest state found from 18 collinear starts. The list's distances and energies, per Fe, are from rougher runs with fewer k-points, on one structure close to the final one. With the two compared states relaxed and with the full k-points, the best other state lies 24 meV per Fe higher. The list leaves out further states, from +129 up."]}}